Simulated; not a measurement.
{"formula": "Sr3Ta4O12", "space_group": "Im-3", "property": "electron–phonon coupling and superconductivity", "method": {"name": "Harmonic phonons and their coupling to the electrons by linear response in r²SCAN, without spin–orbit coupling, and then the isotropic Eliashberg equations, with an assumed μ* of 0.13, the conventional value (arXiv:cond-mat/9604124), which we take at the phonons' root mean square energy", "program": "dft", "known_error": "In our tests on 39 superconductors it gave 0.3 to 5.5 times the measured transition temperature, and typically 1.3 times, on 20 its λ was typically 1.5 times the value inferred from experiment, and a few metals that hardly superconduct, or don't, got transitions of up to 12 K."}, "notes": ["The mesh of phonons stands for a supercell 14 Å wide. The electrons' smearing of 0.4 eV, with which the phonons were calculated, can hide a weak charge-density wave. For the sums over the Fermi surface, the phonons and their coupling were interpolated onto a much denser mesh.", "Spin–orbit coupling is left out, which may matter with Ta.", "A transition temperature of zero means that none was found down to 0.1 K."], "structure": {"cell": {"a": 7.988}, "sites": [["Sr", "6b", 0, 0.5, 0.5], ["Ta", "8c", 0.25, 0.25, 0.25], ["O", "24g", 0, 0.2496, 0.2619]], "relaxed_in": "r²SCAN", "starting_structure": "a calculated one from the Alexandria database"}, "values": {"electron_phonon_coupling_lambda": 0.2, "lambda_by_the_element_that_moves": {"Sr": 0.03, "Ta": 0.03, "O": 0.14}, "three_lowest_branches_share_of_lambda_percent": 6, "most_strongly_coupled_share_of_the_zone_that_gives_half_of_lambda_percent": 43, "superconducting_temperature_K": 0.0, "superconducting_temperature_at_other_mu_star_K": {"0.10": 0, "0.16": 0}, "superconducting_temperature_anisotropic_K": 0.0, "sommerfeld_coefficient_with_phonon_enhancement_mJ_per_K2_per_mol_of_formula_units": 9.9, "states_of_both_spins_at_fermi_level_per_eV_per_atom": 0.18, "plasma_energy_eV": 3.8, "root_mean_square_fermi_speed_1e6_m_per_s": 0.63, "coupling_weighted_logarithmic_mean_phonon_energy_meV": 35, "coupling_weighted_root_mean_square_phonon_energy_meV": 49, "lambda_times_mean_square_phonon_energy_meV2": 490, "phonon_energy_below_which_half_of_lambda_lies_meV": 40, "highest_phonon_energy_meV": 110}, "ground_state": {"method": "r²SCAN", "program": "dft", "energy_above_hull_meV_per_atom": 26, "magnetic_order": "none"}, "notes_on_the_results": {"notes": ["With an eighth of the points on the mesh for the Fermi surface, λ comes out within 1%. The full mesh's density of states is within 3% of the converged one. The phonons' own mesh wasn't refined."]}, "run_times": {"this_property": ["r²SCAN single point (19 atoms, 32 k-points): 7 s on 4 vCPUs (Intel Xeon 6975P-C).", "r²SCAN relaxation (19 atoms, 6×6×6 k-mesh, 2 steps): 11 s on 4 vCPUs (Intel Xeon).", "r²SCAN relaxation (19 atoms, 7×7×7 k-mesh, 3 steps): 6 s on 16 vCPUs (AMD EPYC).", "r²SCAN DFPT electron–phonon coupling with its ground state, Boltzmann resistivity and Eliashberg equations (19 atoms, 4×4×4 k-mesh, 2×2×2 q-mesh, 12×12×12 fine k- and q-mesh): 11 min on 60 vCPUs (AMD EPYC).", "Together these used 11 vCPU-hours."]}}